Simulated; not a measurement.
{"formula": "Tb3Pd7P4", "space_group": "C2/m", "property": "orbital make-up of the electronic states", "method": {"name": "r²SCAN, with Löwdin's projections of the states", "program": "our DFT code", "known_error": "In our tests on 61 crystals, our DFT code and VASP agreed within 0.05 eV on a centre and 1 point on a share nine times in ten, but another choice of orbitals often changes a share by 10 to 60% of itself, and typically moves a centre by 0.1 eV, or by 0.3 for an early metal's d and 0.7 for a metal's p."}, "notes": ["Our DFT code projects the states on free atoms' orbitals, made orthogonal by Löwdin's method, and our own script averages over energy, so counts and shares are approximate.", "A shell's centre is the mean energy of the middle 80% of its filled states, over all its element's atoms, and its marks are the means around their 10% and 90% points. Its count includes its share of the bonds, so a formally empty shell has one too.", "Energies are from the Fermi level, and states are counted down to −12 eV, or −17 for Tb 5d and P 3p. A shell may have gaps between its marks, so its centre is a mean and needn't be a level. Weight in a distant band can pull a mark far out, and the centre too.", "Densities of states are of both spins, and are converged to about 5%, except beside narrow peaks and in dips. Those at the Fermi level are averaged over about 0.1 eV, so beside a steep edge they take in its tail.", "The rest of the states lies in shells that aren't named, such as most elements' outer s, or in no orbital, as between the atoms. Most metals' empty p shells aren't projected on, so their neighbours' counts and shares take in part of that weight.", "The d shell of Tb is wide enough to take in part of the neighbours' states, so its weight in the filled states and at the Fermi level can be too high.", "The remaining notes are on the crystal's structure and ground state.", "Tb is calculated as trivalent, with its 4f electrons held in the core, so their moment and levels are left out. Its PAW file is pslibrary's, regenerated with an added f projector that was set by agreement with VASP."], "structure": {"cell": {"a": 15.342, "b": 3.994, "c": 9.37, "beta": 125.7}, "sites": [["Tb", "2a", 0, 0, 0], ["Tb", "4i", 0.3197, 0, 0.3236], ["Pd", "2c", 0, 0, 0.5], ["Pd", "4i", 0.1671, 0, 0.4193], ["Pd", "4i", 0.3044, 0, 0.9698], ["Pd", "4i", 0.4906, 0, 0.7161], ["P", "4i", 0.1057, 0, 0.8193], ["P", "4i", 0.3412, 0, 0.7466]], "relaxed_in": "r²SCAN", "starting_structure": "a calculated one from the Materials Project"}, "values": {"filled_shells": {"Tb 5d": {"electrons_per_atom": 2.2, "centre_eV": -3.14, "lower_mark_eV": null, "upper_mark_eV": -0.5}, "Pd 4d": {"electrons_per_atom": 9.2, "centre_eV": -3.47, "lower_mark_eV": -5.5, "upper_mark_eV": -1.6}, "P 3p": {"electrons_per_atom": 3.7, "centre_eV": -4.14, "lower_mark_eV": -6.3, "upper_mark_eV": -0.7}}, "states_at_the_fermi_level_per_eV_per_atom": 0.54, "mean_states_per_eV_per_atom_in_ranges_from_the_fermi_level": {"−1.5 to 0 eV": 0.55, "−0.3 to 0 eV": 0.55, "0 to 0.3 eV": 0.39, "0 to 1.5 eV": 0.3}, "shares_at_the_fermi_level_percent": {"Pd 4d": 44, "P 3p": 32, "Tb 5d": 16, "the rest": 7}, "states_at_the_fermi_level_per_eV_per_atom_of_its_element": {"Tb 5d": 0.41, "Pd 4d": 0.48, "P 3p": 0.61}}, "ground_state": {"method": "r²SCAN", "program": "our DFT code", "energy_above_hull_meV_per_atom": 1, "magnetic_order_without_4f_moments": "none"}, "notes_on_the_results": {"notes": ["Part of Tb 5d lies far down, among the s bands, which pull its lower mark down to −8.3 eV, so that isn't given as a value.", "Within 1.5 eV of the Fermi level the density of states, per eV and atom and averaged over about 0.1 eV, is highest (0.73) at −0.90 eV. Within 1.5 eV of the Fermi level it is lowest (0.21) at +0.55 eV."]}, "run_times": {"this_property": ["Our DFT code, r²SCAN single point with density of states (14 atoms, 10×10×10 k-mesh, 18×18×18 k-mesh for the density of states): 3.5 min on 16 vCPUs (AMD EPYC)."]}}